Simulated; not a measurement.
{"formula": "Ba4Pt3Ga", "space_group": "Pmm2", "property": "plasma frequency and Fermi velocity", "method": {"name": "r²SCAN", "program": "The DFT code and BoltzTraP2 26.3.1", "known_error": "In our tests on 28 metals, its plasma frequencies missed the measured ones by 13% in the median and were mostly too high, most of all in the magnets Fe and FeSn, at 1.7 and 2.6 times the measured."}, "notes": ["BoltzTraP2 interpolated the bands from 384 irreducible k-points. The sums over the Fermi surface are at 300 K, without spin–orbit coupling. The plasma frequency is Drude's, unscreened. All electrons are taken to have one mean free path λ, which isn't calculated. Correlations that make electrons heavier are left out."], "structure": {"cell": {"a": 4.534, "b": 4.6, "c": 12.022}, "sites": [["Ba", "1a", 0, 0, 0], ["Ba", "1b", 0, 0.5, 0.3029], ["Ba", "1c", 0.5, 0, 0.5163], ["Ba", "1d", 0.5, 0.5, 0.7757], ["Pt", "1a", 0, 0, 0.7226], ["Pt", "1b", 0, 0.5, 0.5715], ["Pt", "1c", 0.5, 0, 0.1929], ["Ga", "1d", 0.5, 0.5, 0.1018]], "relaxed_in": "r²SCAN", "starting_structure": "a calculated one from the Alexandria database"}, "values": {"plasma_frequency_eV": 2.6, "rms_fermi_velocity_1e5_m_per_s": 4.2, "resistivity_times_mean_free_path_1e-16_ohm_m2": 33.5, "lowest_plasma_frequency_eV": 1.6, "highest_plasma_frequency_eV": 3.28, "resistivity_times_mean_free_path_along_best_axis_1e-16_ohm_m2": 23.1, "resistivity_times_mean_free_path_along_worst_axis_1e-16_ohm_m2": 65.5}, "ground_state": {"method": "r²SCAN", "program": "dft", "energy_above_hull_meV_per_atom": 78, "magnetic_order": "none"}, "notes_on_the_results": {"notes": ["The plasma frequency is 3.28 eV along b, 2.62 along a and 1.60 along c, with a root mean square of 2.60. On their own k-mesh, these sums have 0.46 states per eV and atom at the Fermi level.", "The resistivity times λ is 23.1 × 10⁻¹⁶ Ω m² along b, 32.3 along a and 65.5 along c, with a harmonic mean of 33.5."]}, "run_times": {"this_property": ["r²SCAN single point with band energies (8 atoms, 196 k-points, bands at 64 k-points): 49 s on 4 vCPUs (Intel Xeon).", "r²SCAN single point with band energies, 4 runs (8 atoms, 196 k-points): from 12 s (bands at 158 k-points) to 16 s (bands at 320 k-points) on 16 vCPUs (AMD EPYC), summing to 58 s.", "BoltzTraP2, band interpolation and Boltzmann transport, 3 runs (8 atoms, 5 bands): from 3 s (64 irreducible k-points) to 5 s (384 irreducible k-points) on 4 vCPUs (AMD EPYC), summing to 11 s.", "Together these used 19 vCPU-minutes."]}}